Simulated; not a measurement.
{"series": "Adatoms on TiN(111), with a full layer of F in the places of the next N", "what_changes": "the adatom", "about": "These values are gathered from the members' own records, and the series may have further members that aren't given here. A pair of members is compared in the methods that have both. The methods disagree on it if two put it in opposite orders, each by more than any stated margin, and it's otherwise too close to tell if one is within that margin. Signs are counted likewise. A percentage is null where the mean size is within the margin. Agreement between methods doesn't show that they're right.", "quantities": [{"quantity": "barrier for hopping, in the easiest direction, in eV", "methods_and_checks": ["Plane-wave PAW in the DFT code. Sites and paths were searched on a learned potential that was corrected to each member's first method, and were converged in every semilocal one, while any hybrid's values are single points. A barrier for hopping is the highest saddle on the lowest route that was found from the adatom's lowest site to a copy of it, less that site's energy. On flat faces, mostly of metals, r²SCAN+rVV10's barriers have a median error of 26% against 87 measurements, which misses our mark of 20%. Only 9 of them weren't on metals."], "members": [{"member": "Na", "r²SCAN+rVV10": 0.149, "rev-vdW-DF2": 0.13, "RPBE": 0.088}, {"member": "Al", "note": "Its own record lists a doubt, and the adatom is only metastable on the surface. A rearranged structure has an adsorption energy of -1.43 eV in r²SCAN+rVV10.", "r²SCAN+rVV10": 0.094, "rev-vdW-DF2": 0.053}, {"member": "Cu", "note": "Its own record lists a doubt, and the adatom is only metastable on the surface. A rearranged structure has an adsorption energy of -0.51 eV in r²SCAN+rVV10.", "r²SCAN+rVV10": 0.022, "rev-vdW-DF2": 0.003}, {"member": "Zn", "note": "Its own record lists a doubt.", "r²SCAN+rVV10": 0.002, "rev-vdW-DF2": 0.001, "RPBE": 0.008}, {"member": "Ga", "r²SCAN+rVV10": 0.056, "rev-vdW-DF2": 0.044, "RPBE": 0.024}, {"member": "Ru", "r²SCAN+rVV10": 1.102, "rev-vdW-DF2": 1.093, "RPBE": 1.118}, {"member": "Ag", "note": "Its own record lists a doubt.", "r²SCAN+rVV10": 0.02}, {"member": "In", "r²SCAN+rVV10": 0.078, "rev-vdW-DF2": 0.056, "RPBE": 0.052}, {"member": "Au", "note": "Its own record lists a doubt, and the adatom is only metastable on the surface. A rearranged structure has an adsorption energy of -1.22 eV in r²SCAN+rVV10.", "r²SCAN+rVV10": 0.165, "rev-vdW-DF2": 0.212, "RPBE": 0.001}], "agreement": {"margin": 0.02, "all methods": {"on_each_member's_sign": {"agree": 5, "disagree": 0, "too_close_to_tell": 3}, "on_each_pair's_order": {"agree": 19, "disagree": 3, "too_close_to_tell": 6}}, "rev-vdW-DF2 against r²SCAN+rVV10": {"on_each_member's_sign": {"agree": 6, "disagree": 0, "too_close_to_tell": 2}, "on_each_pair's_order": {"agree": 23, "disagree": 0, "too_close_to_tell": 5}, "mean_difference": -0.0095, "mean_absolute_difference_as_percent_of_the_mean_size": 10.2, "mean_absolute_difference_in_changes_between_members_as_percent_of_their_mean_size": 8.7}, "RPBE against r²SCAN+rVV10": {"on_each_member's_sign": {"agree": 4, "disagree": 0, "too_close_to_tell": 2}, "on_each_pair's_order": {"agree": 10, "disagree": 2, "too_close_to_tell": 3}, "mean_difference": -0.0435, "mean_absolute_difference_as_percent_of_the_mean_size": 19.7, "mean_absolute_difference_in_changes_between_members_as_percent_of_their_mean_size": 18.8}}}, {"quantity": "adsorption energy, in eV", "methods_and_checks": ["Plane-wave PAW in the DFT code. Sites and paths were searched on a learned potential that was corrected to each member's first method, and were converged in every semilocal one, while any hybrid's values are single points. An adsorption energy is from the clean slab and the free atom, and is negative where the atom binds. Against 26 measured adsorption energies of metal atoms, nearly all on metals, r²SCAN+rVV10's median error is 26% (0.53 eV; always guessing the measured median gives 15%), and it binds too strongly in 21. That misses our mark of 10%."], "members": [{"member": "Na", "r²SCAN+rVV10": -1.371, "rev-vdW-DF2": -1.358, "RPBE": -1.24}, {"member": "Mg", "note": "Its own record lists a doubt.", "r²SCAN+rVV10": -0.201, "rev-vdW-DF2": -0.15, "RPBE": -0.029}, {"member": "Al", "note": "Its own record lists a doubt, and the adatom is only metastable on the surface. A rearranged structure has an adsorption energy of -1.43 eV in r²SCAN+rVV10.", "r²SCAN+rVV10": -1.073, "rev-vdW-DF2": -1.3, "RPBE": -1.02}, {"member": "Si", "note": "Its own record lists a doubt, and the adatom is only metastable on the surface. A rearranged structure has an adsorption energy of -2.83 eV in r²SCAN+rVV10.", "r²SCAN+rVV10": -1.676, "rev-vdW-DF2": -0.422}, {"member": "Ti", "note": "Its own record lists a doubt, and the adatom is only metastable on the surface. A rearranged structure has an adsorption energy of -2.52 eV in r²SCAN+rVV10.", "r²SCAN+rVV10": -2.191, "rev-vdW-DF2": -2.745, "RPBE": -3.08}, {"member": "V", "note": "Its own record lists a doubt, and the adatom is only metastable on the surface. A rearranged structure has an adsorption energy of -1.55 eV in r²SCAN+rVV10.", "r²SCAN+rVV10": -1.441, "rev-vdW-DF2": -1.689, "RPBE": -1.203}, {"member": "Cr", "note": "Its own record lists a doubt, and the adatom is only metastable on the surface. A rearranged structure has an adsorption energy of -0.42 eV in r²SCAN+rVV10.", "r²SCAN+rVV10": -0.254, "rev-vdW-DF2": -0.359, "RPBE": -0.06}, {"member": "Fe", "note": "Its own record lists a doubt, and the adatom is only metastable on the surface. A rearranged structure has an adsorption energy of -1.51 eV in r²SCAN+rVV10.", "r²SCAN+rVV10": -0.64, "rev-vdW-DF2": -1.241, "RPBE": -0.313}, {"member": "Co", "note": "Its own record lists a doubt, and the adatom is only metastable on the surface. A rearranged structure has an adsorption energy of -1.74 eV in r²SCAN+rVV10.", "r²SCAN+rVV10": -0.944, "rev-vdW-DF2": -1.604, "RPBE": -0.753}, {"member": "Ni", "note": "Its own record lists a doubt, and the adatom is only metastable on the surface. A rearranged structure has an adsorption energy of -1.62 eV in r²SCAN+rVV10.", "r²SCAN+rVV10": -1.222, "rev-vdW-DF2": -1.486, "RPBE": -0.817}, {"member": "Cu", "note": "Its own record lists a doubt, and the adatom is only metastable on the surface. A rearranged structure has an adsorption energy of -0.51 eV in r²SCAN+rVV10.", "r²SCAN+rVV10": -0.23, "rev-vdW-DF2": -0.143, "RPBE": -0.024}, {"member": "Zn", "note": "Its own record lists a doubt.", "r²SCAN+rVV10": -0.113, "rev-vdW-DF2": -0.103, "RPBE": -0.023}, {"member": "Ga", "r²SCAN+rVV10": -0.801, "rev-vdW-DF2": -1.01, "RPBE": -0.708}, {"member": "Ge", "note": "Its own record lists a doubt, and the adatom is only metastable on the surface. A rearranged structure has an adsorption energy of -1.58 eV in r²SCAN+rVV10.", "r²SCAN+rVV10": -1.176, "rev-vdW-DF2": -1.058, "RPBE": -0.402}, {"member": "Y", "note": "Its own record lists a doubt, and the adatom is only metastable on the surface.", "r²SCAN+rVV10": -3.229, "rev-vdW-DF2": -3.099, "RPBE": -2.857}, {"member": "Zr", "note": "Its own record lists a doubt, and the adatom is only metastable on the surface. A rearranged structure has an adsorption energy of -3.87 eV in r²SCAN+rVV10.", "r²SCAN+rVV10": -3.655, "rev-vdW-DF2": -4.057, "RPBE": -0.878}, {"member": "Nb", "note": "Its own record lists a doubt, and the adatom is only metastable on the surface. A rearranged structure has an adsorption energy of -2.60 eV in r²SCAN+rVV10.", "r²SCAN+rVV10": -2.194, "rev-vdW-DF2": -2.558, "RPBE": -0.44}, {"member": "Mo", "note": "Its own record lists a doubt, and the adatom is only metastable on the surface. A rearranged structure has an adsorption energy of -1.07 eV in r²SCAN+rVV10.", "r²SCAN+rVV10": -0.773, "rev-vdW-DF2": -1.547, "RPBE": -0.447}, {"member": "Ru", "r²SCAN+rVV10": -2.599, "rev-vdW-DF2": -3.014, "RPBE": -1.929}, {"member": "Rh", "note": "Its own record lists a doubt, and the adatom is only metastable on the surface. A rearranged structure has an adsorption energy of -2.66 eV in r²SCAN+rVV10.", "r²SCAN+rVV10": -2.37, "rev-vdW-DF2": -2.639, "RPBE": -1.643}, {"member": "Pd", "note": "Its own record lists a doubt, and the adatom is only metastable on the surface. A rearranged structure has an adsorption energy of -1.32 eV in r²SCAN+rVV10.", "r²SCAN+rVV10": -1.105, "rev-vdW-DF2": -0.736, "RPBE": 0.005}, {"member": "Ag", "note": "Its own record lists a doubt.", "r²SCAN+rVV10": -0.21, "rev-vdW-DF2": -0.148, "RPBE": -0.024}, {"member": "In", "r²SCAN+rVV10": -0.91, "rev-vdW-DF2": -1.061, "RPBE": -0.742}, {"member": "Sn", "note": "Its own record lists a doubt, and the adatom is only metastable on the surface. A rearranged structure has an adsorption energy of -1.04 eV in r²SCAN+rVV10.", "r²SCAN+rVV10": -0.691, "rev-vdW-DF2": -0.636, "RPBE": -0.126}, {"member": "Sb", "note": "Its own record lists a doubt, and the adatom is only metastable on the surface. A rearranged structure has an adsorption energy of -0.68 eV in r²SCAN+rVV10.", "r²SCAN+rVV10": -0.15, "rev-vdW-DF2": -0.148, "RPBE": -0.02}, {"member": "Ta", "note": "Its own record lists a doubt, and the adatom is only metastable on the surface.", "rev-vdW-DF2": -0.505, "RPBE": -0.198}, {"member": "W", "note": "Its own record lists a doubt, and the adatom is only metastable on the surface. A rearranged structure has an adsorption energy of -2.80 eV in r²SCAN+rVV10.", "r²SCAN+rVV10": -1.96, "rev-vdW-DF2": -2.569, "RPBE": -1.451}, {"member": "Os", "note": "Its own record lists a doubt, and the adatom is only metastable on the surface. A rearranged structure has an adsorption energy of -4.74 eV in r²SCAN+rVV10.", "r²SCAN+rVV10": -3.083, "rev-vdW-DF2": -3.305, "RPBE": -2.277}, {"member": "Ir", "note": "Its own record lists a doubt, and the adatom is only metastable on the surface. A rearranged structure has an adsorption energy of -4.81 eV in r²SCAN+rVV10.", "r²SCAN+rVV10": -2.86, "rev-vdW-DF2": -2.923, "RPBE": -1.748}, {"member": "Pt", "note": "Its own record lists a doubt, and the adatom is only metastable on the surface. A rearranged structure has an adsorption energy of -4.00 eV in r²SCAN+rVV10.", "r²SCAN+rVV10": -2.633, "rev-vdW-DF2": -2.34, "RPBE": -1.298}, {"member": "Au", "note": "Its own record lists a doubt, and the adatom is only metastable on the surface. A rearranged structure has an adsorption energy of -1.22 eV in r²SCAN+rVV10.", "r²SCAN+rVV10": -0.508, "rev-vdW-DF2": -0.258, "RPBE": -0.071}, {"member": "Pb", "note": "Its own record lists a doubt, and the adatom is only metastable on the surface. A rearranged structure has an adsorption energy of -0.72 eV in r²SCAN+rVV10.", "r²SCAN+rVV10": -0.463, "rev-vdW-DF2": -0.474}]}]}